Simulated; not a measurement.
{"formula": "BaSiO3", "space_group": "C2/c", "property": "relaxed structure and formation energy", "method": {"name": "r²SCAN", "program": "dft", "known_error": "On oxides and halides in our tests, it missed measured formation enthalpies by 0.07 eV per atom and volumes by 1% on average. Its competing phases and elements may have used one too. Put on one zero, their energies agreed within 0.13 meV per atom in nine of ten, but about one magnetic run in fifty ended in another state."}, "notes": ["A learned potential took the relaxation's first steps, and DFT finished it. No distortion of lower symmetry was looked for, except any that an order of spins or orbitals brings, so the crystal may be unstable against one.", "The hull is built from a list of measured and predicted phases of these elements, in the same method. Most of those were relaxed by a learned potential and then loosely by DFT, which in a few left the potential's cell as it was.", "A label such as Ba1 counts that element's sites, in the structure's order.", "The formation energy is relative to bcc Ba, diamond Si and O₂ molecules.", "The relaxed crystal is itself among the listed phases, one from the Materials Project.", "The gap in r²SCAN is typically 20 to 30% too narrow, by our tests."], "structure": {"cell": {"a": 12.977, "b": 7.513, "c": 11.343, "beta": 111.82}, "sites": [["Ba", "4c", 0.25, 0.25, 0], ["Ba", "8f", 0.0879, 0.2376, 0.4991], ["Si", "4e", 0, 0.8208, 0.25], ["Si", "8f", 0.1188, 0.463, 0.2466], ["O", "4e", 0, 0.3796, 0.25], ["O", "8f", 0.0448, 0.0763, 0.8826], ["O", "8f", 0.101, 0.316, 0.748], ["O", "8f", 0.125, 0.4121, 0.1128], ["O", "8f", 0.2145, 0.4122, 0.379]], "relaxed_in": "r²SCAN", "before_relaxation": {"source": "a calculated one from the Alexandria database", "space_group": "C2/c", "cell": {"a": 13.144, "b": 7.613, "c": 11.453, "beta": 111.92}, "sites": [["Ba", "4c", 0.25, 0.25, 0], ["Ba", "8f", 0.088, 0.2367, 0.4991], ["Si", "4e", 0, 0.8203, 0.25], ["Si", "8f", 0.1185, 0.4634, 0.2468], ["O", "4e", 0, 0.3797, 0.25], ["O", "8f", 0.0449, 0.0772, 0.8828], ["O", "8f", 0.101, 0.3159, 0.7478], ["O", "8f", 0.125, 0.4122, 0.1133], ["O", "8f", 0.214, 0.4129, 0.3796]]}}, "values": {"formation_energy_eV_per_atom": -3.243, "energy_above_hull_meV_per_atom": 0, "cohesive_energy_eV_per_atom": 6.29, "band_gap_eV": 5.2, "gap_is_direct": false, "least_direct_gap_eV": 5.22, "density_g_per_cm3": 4.14, "volume_Å3_per_atom": 17.11, "magnetic_order": "none", "dimensions_of_bonding": 3, "is_polar": false, "nearest_neighbours_Å": {"Si–O": 1.59, "Ba–O": 2.66}, "neighbours": {"Ba1 and Ba2": "8 O at 2.66 to 2.89 Å", "Si1 and Si2": "4 O at 1.59 to 1.68 Å [SiO₄ tetrahedron, angles 104 to 123°]", "O1 and O3": "2 Si at 1.67 to 1.68 Å (136° apart) and 2 Ba at 2.83 to 2.84 Å", "O2, O4 and O5": "1 Si at 1.59 to 1.60 Å and 3 Ba at 2.66 to 2.89 Å"}, "shortest_distances_of_other_pairs_Å": {"Si–Si": 3.11, "Ba–Si": 3.47}, "lowest_mixture_of_other_formulas": [{"formula": "Ba2Si3O8", "space_group": "P2_1/c", "share_of_atoms": 0.65, "formation_energy_eV_per_atom": -3.201, "structure_is_from": "the Materials Project"}, {"formula": "Ba2SiO4", "space_group": "Pnma", "share_of_atoms": 0.35, "formation_energy_eV_per_atom": -3.263, "structure_is_from": "the Materials Project"}], "energy_above_that_mixture_meV_per_atom": -20}, "measured": ["Measured on BaSiO3 (monoclinic): density 4.4 g/cm³.", "Measured on BaSiO3 (P212121): density 4.4 g/cm³.", "Measured on BaSiO3 (P212121): formation enthalpy -1597 kJ/mol (298 K).", "Measured on BaSiO3 (amorphous): formation enthalpy -376 kcal/mol (298 K, glassy).", "Measured on BaSiO3 (P212121): formation enthalpy -388.7 kcal/mol (298 K)."], "notes_on_the_results": {"notes": ["Through its 8 O, each Ba shares edges with 6 Ba and 4 Si, and corners with 2 Ba and 2 Si. Through its 4 O, each Si shares edges with 4 Ba, and corners with 2 Ba and 2 Si (Si–O–Si 136°).", "Another structure of this formula, one from the Materials Project in space group P2_12_12_1, lies 15 meV per atom above the crystal.", "No moments survive from a start with parallel spins.", "The band gap is indirect, from a point near k = (0, 0.4, 0) to Γ. The least direct gap lies at Γ. Here k is in the reciprocal axes of the conventional cell."]}, "run_times": {"relaxation_and_ground_state": ["The learned potential PET-MAD, first guess at the structure, which DFT may not use (30 atoms): 12 s on 4 vCPUs (Intel Xeon).", "r²SCAN single point, 2 runs (30 atoms): 10 s (18 k-points, spin-polarised) and 10 s (75 k-points) on 16 vCPUs (AMD EPYC).", "r²SCAN relaxation (30 atoms, 18 k-points, 5 steps): 10 s on 16 vCPUs (AMD EPYC).", "r²SCAN single point with band energies, 2 runs (30 atoms, 18 k-points): 8 s (bands at 21 k-points) and 15 s (bands at 55 k-points) on 16 vCPUs (AMD EPYC).", "Together these used 15 vCPU-minutes."]}}